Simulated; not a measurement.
{"formula": "BaNiF6", "space_group": "R-3m", "property": "infrared spectrum", "method": {"name": "r²SCAN+U (U = 2.4 eV on Ni), from the harmonic vibrations at Γ and the Born charges", "program": "dft", "known_error": "In our tests of r²SCAN on 200 measured infrared and Raman lines of 41 crystals, half of the frequencies were within 1.6% and nine in ten within 7%, soft ones worst, but no intensity was compared with a measurement."}, "notes": ["By symmetry, the optical modes are 2A1g + 3Eg, seen in Raman spectra alone; 3A2u + 4Eu, seen in infrared spectra alone; and A1u + A2g, seen in neither.", "The lines are at their harmonic, transverse frequencies, and a negative one is imaginary. Stability away from Γ wasn't calculated. Only some are described one by one, mostly the strongest. Intensities are areas, averaged over directions and for a mole of the formula as it's written. A relative one has the largest as 100, and is null where symmetry forbids the line. Brackets give the direction of the field that is absorbed. Only the main shares of the kinetic energy are given. A line with no motion named may still stretch bonds.", "The remaining notes are on the crystal's structure and ground state.", "In a compound of low-spin Fe, Co or Ni without moments, the gap in r²SCAN+U can be too wide as well as too narrow."], "caution": "Some of these results are doubtful; see the notes after them.", "values": {"infrared_active_lines": 7, "strongest_line_cm-1": null, "as_calculated_for_the_unstable_structure": {"strongest_line_cm-1": 634, "its_intensity_km_per_mol": 782, "total_intensity_km_per_mol": 1593, "highest_polar_longitudinal_frequency_cm-1": 686, "lines": [{"frequency_cm-1": -43, "symmetry": "A2g", "relative_intensity": null, "raman_active": false, "kinetic_energy": "F 100%", "motion": "turns NiF₆ groups"}, {"frequency_cm-1": 99, "symmetry": "Eu (⊥ c)", "relative_intensity": 26, "raman_active": false, "kinetic_energy": "Ba 55%, F 31%"}, {"frequency_cm-1": 139, "symmetry": "A2u (∥ c)", "relative_intensity": 19, "raman_active": false, "kinetic_energy": "Ba 56%, F 31%"}, {"frequency_cm-1": 630, "symmetry": "A2u (∥ c)", "relative_intensity": 58, "raman_active": false, "kinetic_energy": "Ni 51%, F 49%", "motion": "stretches Ni–F antisymmetrically"}, {"frequency_cm-1": 634, "symmetry": "Eu (⊥ c)", "relative_intensity": 100, "raman_active": false, "kinetic_energy": "F 53%, Ni 47%", "motion": "stretches Ni–F antisymmetrically"}], "all_absorbing_lines_cm-1": [99, 139, 275, 329, 372, 630, 634], "their_relative_intensities": [26, 19, 1, 0, 0, 58, 100]}}, "structure": {"cell": {"a": 7.32, "c": 6.965}, "sites": [["Ba", "3a", 0, 0, 0], ["Ni", "3b", 0, 0, 0.5], ["F", "18h", 0.1126, 0.8874, 0.6517]], "relaxed_in": "r²SCAN+U (U = 2.4 eV on Ni)", "starting_structure": "a calculated one from the Materials Project"}, "ground_state": {"method": "r²SCAN+U", "program": "dft", "energy_above_hull_meV_per_atom": 0, "magnetic_order": "none"}, "notes_on_the_results": {"notes": ["No line or strength counts as a value, since the structure is unstable.", "The Born charges, as means over directions and each element's atoms, are 2.94 for Ba, 2.52 for Ni and −0.91 for F.", "An imaginary frequency means that in r²SCAN+U the crystal would distort along that vibration. Moving the atoms along the vibration at 43i cm⁻¹ would lower the space group to R-3.", "The remaining notes are on the crystal's structure and ground state.", "Learned potentials relaxed some other structures of this formula and put them higher, and DFT didn't calculate them, so one may still be lower."]}, "run_times": {"this_property": ["r²SCAN+U DFPT Γ-point phonons, permittivity and Born charges with their ground state (8 atoms, 175 k-points, 384-point k-mesh for the field's response in a reduced basis): 1.8 min on 16 vCPUs (AMD EPYC)."]}}